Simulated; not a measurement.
{"formula": "La4O4Se3", "space_group": "Amm2", "property": "Raman spectrum", "method": {"name": "harmonic modes at Γ, from force constants, Born charges and Raman tensors by perturbation theory in r²SCAN, with Placzek's formula for a powder's areas at 532 nm and 300 K, off resonance", "program": "The DFT code, with our own scripts for the modes, their symmetries and their areas", "known_error": "In our tests on 40 insulators, half of 110 measured Raman lines were met within 1.4%, and nine in ten within 7%; the line of largest area was the one that is measured strongest in 8 of 10 crystals (whose spectra we took from memory), and no efficiency was set against a measured one."}, "notes": ["Strongest means of largest area. Widths aren't calculated, and a narrow line may stand taller.", "Only a few kinds of bond are examined in naming a mode's motion, so it may also stretch others.", "The remaining notes are on the crystal's structure and ground state.", "The gap in r²SCAN is typically 20 to 30% too narrow, by our tests."], "caution": "Some of these results are doubtful; see the notes after them.", "structure": {"cell": {"a": 8.57, "b": 4.107, "c": 13.242}, "sites": [["La", "2a", 0, 0, 0], ["La", "2b", 0.5, 0, 0.0174], ["La", "4c", 0.2368, 0, 0.6844], ["O", "2a", 0, 0, 0.5864], ["O", "2b", 0.5, 0, 0.6148], ["O", "4c", 0.2439, 0, 0.0892], ["Se", "2a", 0, 0, 0.3105], ["Se", "4c", 0.3549, 0, 0.3568]], "relaxed_in": "r²SCAN", "starting_structure": "a measured one from the Crystallography Open Database"}, "values": {"lines_allowed_by_symmetry": 30, "strongest_line_cm-1": 206, "strongest_line_percent_of_area": 75, "strongest_line_efficiency_1e-9_per_cm_per_sr": 160000, "total_efficiency_1e-9_per_cm_per_sr": 210000, "lines": [{"frequency_cm-1": 42, "symmetry": "B1", "area_percent_of_strongest": null, "kinetic_energy_and_motion": "Se 70%, La 26%"}, {"frequency_cm-1": 76, "symmetry": "B2", "area_percent_of_strongest": "<1", "kinetic_energy_and_motion": "Se 74%, La 25%"}, {"frequency_cm-1": 91, "symmetry": "A1", "area_percent_of_strongest": 22, "kinetic_energy_and_motion": "La 64%, Se 31%"}, {"frequency_cm-1": 92, "symmetry": "B1", "area_percent_of_strongest": "<1", "kinetic_energy_and_motion": "La 71%, Se 26%"}, {"frequency_cm-1": 97, "symmetry": "A2", "area_percent_of_strongest": "<1", "kinetic_energy_and_motion": "La 80%, Se 19%"}, {"frequency_cm-1": 100, "symmetry": "B2", "area_percent_of_strongest": "<1", "kinetic_energy_and_motion": "Se 61%, La 38%"}, {"frequency_cm-1": 108, "symmetry": "B1", "area_percent_of_strongest": 1, "kinetic_energy_and_motion": "Se 77%, La 23%"}, {"frequency_cm-1": 120, "symmetry": "B2", "area_percent_of_strongest": 1, "kinetic_energy_and_motion": "La 65%, Se 35%"}, {"frequency_cm-1": 122, "symmetry": "A1", "area_percent_of_strongest": 2, "kinetic_energy_and_motion": "Se 66%, La 33%"}, {"frequency_cm-1": 126, "symmetry": "B2", "area_percent_of_strongest": "<1", "kinetic_energy_and_motion": "La 97%"}, {"frequency_cm-1": 126, "symmetry": "A1", "area_percent_of_strongest": 1, "kinetic_energy_and_motion": "Se 70%, La 30%"}, {"frequency_cm-1": 126, "symmetry": "B1", "area_percent_of_strongest": "<1", "kinetic_energy_and_motion": "La 93%"}, {"frequency_cm-1": 138, "symmetry": "A2", "area_percent_of_strongest": "<1", "kinetic_energy_and_motion": "Se 81%, La 19%"}, {"frequency_cm-1": 144, "symmetry": "B1", "area_percent_of_strongest": 1, "kinetic_energy_and_motion": "Se 80%, La 19%"}, {"frequency_cm-1": 182, "symmetry": "A1", "area_percent_of_strongest": "<1", "kinetic_energy_and_motion": "La 93%"}, {"frequency_cm-1": 184, "symmetry": "B1", "area_percent_of_strongest": "<1", "kinetic_energy_and_motion": "La 86%"}, {"frequency_cm-1": 194, "symmetry": "A1", "area_percent_of_strongest": "<1", "kinetic_energy_and_motion": "La 100%"}, {"frequency_cm-1": 206, "symmetry": "A1", "area_percent_of_strongest": 100, "kinetic_energy_and_motion": "Se 97%; stretches Se–Se"}, {"frequency_cm-1": 277, "symmetry": "B1", "area_percent_of_strongest": "<1", "kinetic_energy_and_motion": "O 89%; stretches La–O"}, {"frequency_cm-1": 284, "symmetry": "B2", "area_percent_of_strongest": "<1", "kinetic_energy_and_motion": "O 92%; stretches La–O"}, {"frequency_cm-1": 295, "symmetry": "A1", "area_percent_of_strongest": "<1", "kinetic_energy_and_motion": "O 99%; stretches La–O"}, {"frequency_cm-1": 310, "symmetry": "A1", "area_percent_of_strongest": "<1", "kinetic_energy_and_motion": "O 95%; stretches La–O"}, {"frequency_cm-1": 312, "symmetry": "B1", "area_percent_of_strongest": "<1", "kinetic_energy_and_motion": "O 95%; stretches La–O"}, {"frequency_cm-1": 336, "symmetry": "A2", "area_percent_of_strongest": "<1", "kinetic_energy_and_motion": "O 99%; stretches La–O"}, {"frequency_cm-1": 342, "symmetry": "B2", "area_percent_of_strongest": "<1", "kinetic_energy_and_motion": "O 98%; stretches La–O"}, {"frequency_cm-1": 400, "symmetry": "B1", "area_percent_of_strongest": "<1", "kinetic_energy_and_motion": "O 100%; stretches La–O"}, {"frequency_cm-1": 409, "symmetry": "B2", "area_percent_of_strongest": "<1", "kinetic_energy_and_motion": "O 99%; stretches La–O"}, {"frequency_cm-1": 409, "symmetry": "A1", "area_percent_of_strongest": "<1", "kinetic_energy_and_motion": "O 93%; stretches La–O"}, {"frequency_cm-1": 441, "symmetry": "B1", "area_percent_of_strongest": "<1", "kinetic_energy_and_motion": "O 96%; stretches La–O"}, {"frequency_cm-1": 471, "symmetry": "A1", "area_percent_of_strongest": "<1", "kinetic_energy_and_motion": "O 96%; stretches La–O"}], "optical_modes_by_where_symmetry_allows_them": {"Raman": "3A2", "Raman and infrared": "10A1 + 10B1 + 7B2"}, "mean_electronic_permittivity": 7.12}, "ground_state": {"method": "r²SCAN", "program": "dft", "energy_above_hull_meV_per_atom": 0, "magnetic_order": "none"}, "notes_on_the_results": {"notes": ["Its lines under 50 cm⁻¹ aren't counted among the strongest, in the shares or in the efficiencies. They lie close to the laser's own line, and their areas go nearly as the inverse square of an unsure frequency. As calculated, and in percent of the strongest line above 50 cm⁻¹, the area is under 1 at 42 cm⁻¹.", "In the vibration at 206 cm⁻¹, with the largest move of an atom taken as 0.1 Å, the first-order changes of length include +0.20 Å for Se–Se (2.49 Å long) and −0.05 to +0.06 Å for La–Se (3.21 to 3.34 Å long, and changing most at 3.21).", "For the three strongest lines above 50 cm⁻¹, the sites with at least 15% of the kinetic energy are: Se2 (97%) in the A1 line at 206 cm⁻¹; La2 (26%), La1 (23%) and Se1 (19%) in the A1 line at 91 cm⁻¹; Se2 (66%) and La3 (21%) in the A1 line at 122 cm⁻¹. An element's sites are numbered in the structure's order.", "With a least direct gap of only 1.86 eV in r²SCAN, the Raman strengths are rough, and in our test a gap of 1.2 eV gave ZnO the wrong strongest line. They grow fast as a gap narrows, so any error in the gap shows in them, and a laser of 2.33 eV that is near the real gap, or above it, gives other strengths, by resonance.", "Polar modes are given at their transverse frequencies, with only the Raman area that is scattered within about 15 cm⁻¹ of those. Their longitudinal and oblique waves scatter at other frequencies, up to 508 cm⁻¹, and are left out of the lines, the total and the shares.", "A separate calculation of its harmonic spectrum, by frozen waves, found no imaginary mode at its own wavevectors."]}, "run_times": {"this_property": ["r²SCAN DFPT Γ-point phonons, permittivity and Born charges with their ground state (11 atoms, 80 k-points, 605-point k-mesh for the density and further k-points of its own for the field's response): 2.4 min on 16 vCPUs (AMD EPYC).", "r²SCAN DFPT Raman tensors and χ⁽²⁾ with their ground state (11 atoms, 108 k-points, 864-point k-mesh for the density and further k-points of its own for the field's response): 9.1 min on 16 vCPUs (AMD EPYC).", "Together these used 3.1 vCPU-hours."]}}